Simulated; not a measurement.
{"formula": "Sr12P5N2", "space_group": "C2/m", "property": "magnetic moments under pressure", "method": {"name": "r²SCAN+rVV10, from cells of slightly less and more volume with the shape and atoms relaxed, at 0 K", "program": "dft", "known_error": "In our tests of r²SCAN on three strongly magnetic metals, the net moment's fall with pressure was within 12% of the measured one in two of them, but three times too small in YFe₂, and in 29 crystals whose d ln m/d ln V was 1 or more, another meta-GGA found no magnetic order in half, and typically differed by a factor of two in the rest."}, "notes": ["The remaining notes are on the crystal's structure and ground state.", "r²SCAN+rVV10 can give a metal moments that are too large, or that the real one lacks, and can choose the wrong order."], "caution": "The crystal's structure or ground state is in some doubt; see the notes after the results.", "values": {"log_moment_slope_with_log_volume": -0.35, "hydrostatic_bulk_modulus_GPa": 39.2}, "structure": {"cell": {"a": 16.707, "b": 7.734, "c": 9.554, "beta": 106.54}, "sites": [["Sr", "4i", 0.0046, 0, 0.3206], ["Sr", "4i", 0.4991, 0, 0.3115], ["Sr", "8j", 0.1499, 0.251, 0.0717], ["Sr", "8j", 0.1642, 0.2592, 0.5851], ["P", "2a", 0, 0, 0], ["P", "4i", 0.3067, 0, 0.1506], ["P", "4i", 0.314, 0, 0.6606], ["N", "4h", 0, 0.2472, 0.5]], "relaxed_in": "r²SCAN+rVV10", "starting_structure": "a calculated one from the Alexandria database"}, "ground_state": {"method": "r²SCAN+rVV10", "program": "dft", "energy_above_hull_meV_per_atom": 57, "magnetic_order": "ferromagnetic", "kind_of_order_is_decided_in_this_method": false}, "notes_on_the_results": {"notes": ["With 2% less and more volume (steps of 0.02 in ln V), and the shape and atoms relaxed, in the same magnetic order, the pressure changes by +0.82 and −0.75 GPa, which is a bulk modulus of 39.2 GPa. Each 1% of volume changes a by 0.33%, b by 0.35% and c by 0.32%, and the angles too.", "The integral of the spin density's size, which is 0.15 μB per atom, changes by +0.65% when squeezed and by −0.74% when stretched, so d ln m/d ln V is −0.35. The net moment changes by +0.019 and −0.022 μB per formula unit.", "The remaining notes are on the crystal's structure and ground state.", "The magnetic order is undecided, since a rougher run with opposed spins, which are slight within the atomic spheres, ended near or below parallel spins and wasn't followed up."]}, "run_times": {"this_property": ["r²SCAN+rVV10 relaxation in a fixed cell, 7 runs (19 atoms, 180 k-points, spin-polarised): from 1.7 min to 4.4 min (both of those: 3 steps) on 16 vCPUs (Intel Xeon), summing to 20 min."]}}